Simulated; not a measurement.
{"material": "amorphous SiO₂/largely crystalline HfO₂ with an oxide layer of 50% B and 50% Y", "family": "dipole layers between amorphous silica and largely crystalline hafnia", "design": {"dopant": "B", "codopant": "Y", "share": 50}, "added_cations_1e14_per_cm2": {"B": 3.63, "Y": 3.63}, "method": "Learned potentials made this structure. NEP89 quenched the two films, and PET-MAD relaxed them, and then, with every mass set to 25 u, melted the middle of the stack at 5000 K, held it at 3200 K for 4.5 ps, cooled it to 1400 K in 9 ps and then to 100 K, and relaxed it. r²SCAN at 500 eV (PAW, Γ point, dipole correction) then relaxed it for up to 12 steps, towards 0.12 eV/Å. Atoms tagged 0 stayed where the potentials put them, and those tagged 2 moved as one body. The undoped stacks' and crystalline oxides' values were calculated beforehand in the DFT code, with the same PAW files. A threshold shift is the vacuum step of a blank, which is the same stack with a layer of HfO₂, less this stack's.", "check_against_measurements": "This method missed its check: for six elements, differences between mean shifts were 0.32 V off, where 0.25 was allowed and predicting no change gives 0.44. That supports a large change's direction, and not its size. The other quantities are unchecked. No measured shift was compared for B. Measured with Y alone, in other stacks: −0.14 V for 0.1 nm of its oxide, and −0.22 V for 0.7 nm (Zheng et al., IEEE Transactions on Electron Devices, 2022).", "limits": "There is no silicon channel, gate metal or fixed charge, and the layer was put at the interface by hand. The potentials have no explicit long-range electrostatics. PET-MAD's energies favour large dipoles more than r²SCAN's do, so it probably exaggerates differences between layers. The slab's free faces can set its gap. The melt's height is fixed by an assumed volume for each oxide, which the added thickness mostly repeats.", "note": "This is one small glass. Its step scatters from glass to glass by 0.6 to 1.2 V, depending on the layer, so only the mean of many is a prediction. A state's shares are as the DFT code divides it among the atoms, and another division would give other shares.", "zero_of_the_shifts": "The blank only adds HfO₂ to HfO₂, which should shift nothing, yet its vacuum step lies 0.26 ± 0.05 V from that of the stack with no layer, for an unknown cause. So the zero of these shifts is unsure by about that much, and those from the blank were mostly more negative than the measured ones. This layer's mean shift is negative from the blank and positive from the stack with no layer, so the calculation doesn't show which way it moves a threshold.", "threshold_shift_of_all_cells_V": {"mean": -0.194, "standard_error": 0.08, "cells": 128, "mean_from_the_stack_with_no_layer": 0.071}, "r2SCAN": {"vacuum_step_hafnia_less_silica_eV": -1.548, "slab_gap_eV": 3.668, "highest_filled_state_shares": {"Si": 0.0, "O": 0.95, "Hf": 0.04, "B": 0.01, "Y": 0.0}, "lowest_empty_state_shares": {"Si": 0.0, "O": 0.45, "Hf": 0.54, "B": 0.0, "Y": 0.01}, "threshold_shift_V": -0.757, "largest_force_left_eV_per_angstrom": 0.043, "dopants": {"B": {"effective_coordination_number": 2.98, "oxygen_bond_angstrom": 1.371, "share_of_its_oxygens_on_Si": 0.08, "share_of_its_oxygens_on_Hf": 0.83}, "Y": {"effective_coordination_number": 5.42, "oxygen_bond_angstrom": 2.281, "share_of_its_oxygens_on_Si": 0.45, "share_of_its_oxygens_on_Hf": 0.8}}, "Si_O_Si_bridges": 41, "oxygens_on_one_Si": 14, "O_O_bonds": 0}, "structure_from_the_learned_potentials": {"cell_angstrom": [10.5, 10.5, 29.0], "elements": "Si O Si Si Si O O Si O O Si O O O O O Si O Si O O O O Si O Si Si O O O O Si O O O Si Si Si O O O Si Si Si Si O Si O O O O O O Si O O Si O O O O O O O O O Si O O Si O O Hf Hf O O O O Hf O Hf O O O O O O O Hf O O O O Hf Hf O O O Hf Hf O O Hf Hf O O O Hf O O O O O O O Hf Hf O Hf O O O O O O O O Hf O Hf O Hf Hf O O Hf O Hf O Hf O Hf Hf O B O O B O B O O Y O O O Y Y O O O Y O B", "tags": "00010100000110000111010101100011010000111011011010101100001101001110101121222121112211121121222212212221221122112221221111221112121121122122111111111111111111111111", "positions_angstrom": [[4.517, 4.554, 6.215], [3.075, 4.313, 6.908], [4.161, 9.939, 6.232], [0.081, 10.189, 14.345], [8.043, 7.101, 6.298], [4.15, 0.626, 10.277], [4.951, 3.144, 5.558], [3.866, 0.668, 8.713], [1.1, 3.578, 8.575], [8.564, 9.489, 8.664], [5.426, 1.963, 6.575], [10.07, 0.124, 10.593], [9.624, 10.158, 15.63], [9.339, 2.092, 8.303], [1.422, 2.11, 6.468], [8.844, 5.83, 5.701], [1.598, 0.598, 7.048], [5.415, 4.962, 18.457], [3.586, 0.619, 11.791], [7.398, 9.947, 11.01], [9.036, 8.365, 6.36], [3.536, 6.231, 10.748], [6.899, 2.22, 7.141], [5.141, 3.197, 12.62], [2.257, 0.732, 8.527], [5.078, 5.768, 11.01], [8.789, 9.599, 10.311], [7.51, 6.721, 7.795], [4.508, 1.939, 7.929], [8.569, 0.456, 6.406], [1.627, 4.793, 11.763], [10.282, 7.698, 12.306], [5.689, 4.797, 7.322], [3.023, 6.77, 13.223], [2.621, 10.382, 6.013], [6.006, 6.187, 8.094], [9.541, 4.578, 6.417], [8.461, 1.982, 6.922], [5.704, 6.644, 12.252], [5.896, 6.108, 9.68], [9.261, 8.238, 11.169], [9.264, 9.726, 7.196], [3.586, 0.62, 17.532], [2.339, 6.257, 11.844], [1.624, 3.633, 7.022], [1.994, 0.132, 11.943], [0.489, 0.782, 11.747], [5.227, 0.574, 5.76], [5.139, 4.179, 11.315], [0.638, 4.596, 6.157], [9.602, 6.464, 13.122], [5.017, 7.252, 7.373], [0.936, 2.289, 11.452], [9.982, 5.165, 14.054], [9.304, 4.631, 8.05], [4.519, 5.859, 5.224], [5.155, 7.275, 5.747], [0.322, 10.137, 7.241], [1.146, 7.31, 11.516], [4.295, 9.896, 12.561], [6.736, 7.377, 5.363], [4.934, 8.243, 14.502], [4.384, 8.617, 5.326], [4.37, 9.854, 7.872], [0.257, 8.79, 13.45], [9.807, 3.904, 10.458], [0.378, 3.778, 11.675], [8.979, 3.137, 5.9], [4.074, 3.075, 20.126], [10.008, 3.449, 8.935], [2.006, 1.037, 17.775], [4.833, 4.145, 13.895], [3.712, 2.85, 22.256], [1.848, 5.702, 16.477], [8.956, 1.44, 21.771], [3.715, 1.478, 23.73], [1.965, 3.968, 21.954], [2.748, 5.291, 19.659], [0.214, 2.854, 22.251], [7.405, 7.889, 15.39], [5.509, 8.927, 19.419], [4.026, 10.189, 16.275], [5.461, 1.44, 21.77], [3.71, 6.738, 23.701], [7.409, 8.206, 20.048], [1.82, 7.914, 15.828], [9.296, 9.04, 18.226], [1.968, 9.225, 21.942], [5.644, 1.822, 19.39], [6.335, 5.796, 15.642], [7.213, 4.299, 23.774], [9.592, 3.62, 17.238], [3.71, 4.296, 23.776], [0.216, 8.108, 22.222], [5.461, 5.446, 23.34], [8.961, 3.965, 21.959], [6.892, 10.264, 14.099], [3.719, 9.534, 23.76], [8.966, 0.184, 23.348], [9.147, 6.868, 18.786], [5.461, 3.966, 21.964], [0.215, 4.299, 23.769], [7.216, 8.105, 22.226], [7.592, 1.598, 14.191], [0.212, 6.738, 23.694], [5.458, 6.693, 21.748], [5.751, 8.38, 17.64], [8.886, 3.287, 19.092], [5.47, 9.223, 21.945], [1.965, 6.698, 21.744], [1.52, 0.06, 14.926], [6.343, 2.364, 15.59], [7.21, 1.48, 23.732], [0.217, 9.536, 23.76], [0.215, 1.479, 23.721], [8.679, 10.017, 19.84], [3.717, 8.106, 22.224], [7.21, 6.739, 23.703], [6.081, 9.294, 15.898], [9.63, 0.962, 18.762], [8.601, 5.147, 19.466], [6.807, 0.136, 19.666], [8.957, 6.695, 21.745], [7.22, 9.535, 23.765], [10.028, 3.896, 13.029], [7.157, 2.861, 20.221], [0.527, 6.276, 18.143], [1.964, 5.446, 23.333], [2.92, 7.175, 17.718], [7.21, 2.852, 22.257], [0.148, 3.107, 20.052], [4.637, 5.172, 20.111], [8.963, 5.446, 23.335], [9.04, 2.364, 15.319], [1.551, 9.007, 17.987], [5.468, 0.184, 23.349], [1.969, 1.442, 21.769], [1.892, 7.146, 19.53], [8.965, 9.223, 21.943], [1.968, 0.184, 23.346], [3.681, 5.713, 15.668], [0.127, 10.387, 17.375], [4.876, 6.204, 14.206], [2.511, 3.997, 17.17], [7.305, 6.706, 16.091], [8.924, 4.723, 15.192], [6.971, 0.401, 16.759], [9.188, 3.564, 15.945], [6.606, 2.503, 12.778], [2.16, 8.152, 17.114], [10.069, 0.718, 13.139], [6.995, 2.492, 17.876], [4.883, 4.061, 16.54], [8.075, 6.533, 17.193], [0.874, 5.378, 14.803], [4.3, 0.066, 18.97], [6.245, 8.936, 12.501], [2.054, 3.067, 19.033], [3.976, 2.048, 12.447], [3.866, 7.846, 20.105], [4.422, 2.059, 17.619], [2.858, 9.001, 14.201], [0.122, 7.963, 20.154], [6.786, 1.728, 16.756]]}, "structure_after_r2SCAN": {"cell_angstrom": [10.5, 10.5, 29.0], "elements": "Si O Si Si Si O O Si O O Si O O O O O Si O Si O O O O Si O Si Si O O O O Si O O O Si Si Si O O O Si Si Si Si O Si O O O O O O Si O O Si O O O O O O O O O Si O O Si O O Hf Hf O O O O Hf O Hf O O O O O O O Hf O O O O Hf Hf O O O Hf Hf O O Hf Hf O O O Hf O O O O O O O Hf Hf O Hf O O O O O O O O Hf O Hf O Hf Hf O O Hf O Hf O Hf O Hf Hf O B O O B O B O O Y O O O Y Y O O O Y O B", "tags": "00010100000110000111010101100011010000111011011010101100001101001110101121222121112211121121222212212221221122112221221111221112121121122122111111111111111111111111", "positions_angstrom": [[4.517, 4.554, 6.215], [3.075, 4.313, 6.908], [4.161, 9.939, 6.232], [0.18, 10.083, 14.274], [8.043, 7.101, 6.298], [4.17, 0.529, 10.269], [4.951, 3.144, 5.558], [3.866, 0.668, 8.713], [1.1, 3.578, 8.575], [8.564, 9.489, 8.664], [5.426, 1.963, 6.575], [9.939, 0.118, 10.551], [9.88, 10.029, 15.671], [9.339, 2.092, 8.303], [1.422, 2.11, 6.468], [8.844, 5.83, 5.701], [1.598, 0.598, 7.048], [5.315, 4.514, 18.416], [3.473, 0.457, 11.736], [7.304, 9.836, 10.979], [9.036, 8.365, 6.36], [3.446, 6.11, 10.733], [6.899, 2.22, 7.141], [5.023, 2.998, 12.505], [2.257, 0.732, 8.527], [4.985, 5.617, 10.958], [8.722, 9.54, 10.308], [7.51, 6.721, 7.795], [4.508, 1.939, 7.929], [8.569, 0.456, 6.406], [1.606, 4.642, 11.83], [10.197, 7.578, 12.328], [5.689, 4.797, 7.322], [2.999, 6.611, 13.23], [2.621, 10.382, 6.013], [6.006, 6.187, 8.094], [9.541, 4.578, 6.417], [8.461, 1.982, 6.922], [5.635, 6.435, 12.222], [5.833, 6.056, 9.671], [9.223, 8.196, 11.185], [9.264, 9.726, 7.196], [3.517, 0.229, 17.453], [2.274, 6.123, 11.866], [1.624, 3.633, 7.022], [1.895, -0.014, 11.682], [0.417, 0.679, 11.693], [5.227, 0.574, 5.76], [5.025, 4.017, 11.221], [0.638, 4.596, 6.157], [9.463, 6.357, 13.134], [5.017, 7.252, 7.373], [0.856, 2.197, 11.501], [9.888, 5.056, 14.052], [9.304, 4.631, 8.05], [4.519, 5.859, 5.224], [5.155, 7.275, 5.747], [0.322, 10.137, 7.241], [1.048, 7.131, 11.544], [4.17, 9.738, 12.535], [6.736, 7.377, 5.363], [5.006, 7.998, 14.41], [4.384, 8.617, 5.326], [4.37, 9.854, 7.872], [0.206, 8.625, 13.476], [9.797, 3.87, 10.46], [0.322, 3.684, 11.705], [8.979, 3.137, 5.9], [3.996, 2.58, 20.064], [10.008, 3.449, 8.935], [1.922, 0.598, 17.688], [4.813, 3.922, 13.817], [3.639, 2.285, 22.214], [1.809, 5.391, 16.409], [8.882, 0.874, 21.729], [3.641, 0.912, 23.688], [1.892, 3.403, 21.912], [2.682, 4.806, 19.568], [0.14, 2.288, 22.21], [7.459, 7.561, 15.463], [5.418, 8.476, 19.353], [3.976, 9.816, 16.195], [5.388, 0.874, 21.728], [3.637, 6.172, 23.659], [7.31, 7.731, 20.016], [1.699, 7.825, 15.923], [9.226, 8.597, 18.276], [1.894, 8.659, 21.9], [5.575, 1.391, 19.268], [6.284, 5.502, 15.612], [7.14, 3.733, 23.733], [9.504, 3.18, 17.172], [3.636, 3.73, 23.734], [0.142, 7.543, 22.18], [5.388, 4.881, 23.298], [8.888, 3.4, 21.918], [6.913, 9.975, 14.03], [3.645, 8.969, 23.718], [8.892, -0.382, 23.306], [9.089, 6.391, 18.814], [5.387, 3.4, 21.922], [0.142, 3.733, 23.727], [7.142, 7.539, 22.184], [7.516, 1.351, 13.983], [0.139, 6.172, 23.652], [5.385, 6.128, 21.706], [5.69, 8.031, 17.562], [8.825, 2.817, 19.031], [5.397, 8.657, 21.903], [1.892, 6.132, 21.702], [1.688, 0.002, 14.506], [6.256, 1.997, 15.455], [7.137, 0.915, 23.69], [0.144, 8.97, 23.718], [0.141, 0.914, 23.679], [8.547, 9.577, 19.871], [3.644, 7.54, 22.182], [7.137, 6.173, 23.661], [6.131, 8.963, 15.842], [9.517, 0.522, 18.819], [8.548, 4.659, 19.459], [6.696, -0.328, 19.588], [8.884, 6.129, 21.703], [7.146, 8.97, 23.724], [9.909, 3.803, 13.014], [7.106, 2.331, 20.16], [0.471, 5.844, 18.087], [1.891, 4.881, 23.291], [2.857, 6.793, 17.672], [7.137, 2.286, 22.215], [0.104, 2.635, 19.976], [4.558, 4.676, 20.074], [8.889, 4.88, 23.293], [8.887, 2.177, 15.125], [1.53, 8.588, 18.214], [5.394, -0.382, 23.307], [1.895, 0.876, 21.727], [1.83, 6.673, 19.5], [8.892, 8.658, 21.901], [1.895, -0.382, 23.304], [3.636, 5.444, 15.611], [0.079, 9.936, 17.515], [4.86, 5.958, 14.172], [2.415, 3.644, 17.014], [7.262, 6.364, 16.125], [8.928, 4.543, 15.25], [6.934, 0.089, 16.715], [9.11, 3.291, 15.872], [6.459, 2.235, 12.615], [2.095, 7.842, 17.207], [9.996, 0.542, 13.094], [6.858, 2.192, 17.757], [4.813, 3.705, 16.426], [7.96, 6.134, 17.259], [0.818, 5.293, 14.717], [4.224, -0.358, 18.873], [6.112, 8.763, 12.388], [1.988, 2.699, 18.901], [3.812, 1.902, 12.402], [3.815, 7.332, 20.064], [4.305, 1.68, 17.533], [2.894, 8.768, 14.285], [0.046, 7.403, 20.142], [6.717, 1.411, 16.636]]}, "run_times": ["melt and quench of 2 cells with the learned potential PET-MAD, 64 runs (164 atoms): 2,114 to 5,485 s each on 4 vCPUs (AMD EPYC, Intel Xeon).", "r²SCAN relaxation, 128 runs (164 atoms): 118 to 1,173 s each on 16 vCPUs (AMD EPYC, Intel Xeon).", "HSE06 single point, 4 runs (164 atoms): 602 to 1,145 s each on 16 vCPUs (Intel Xeon)."]}